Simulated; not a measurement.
{"formula": "Li4Ba3As4", "space_group": "Immm", "property": "phonon spectrum", "method": {"name": "harmonic phonons by finite displacements in r²SCAN", "program": "The DFT code for the forces and phonopy 4.13 for the interpolation, with our own scripts for the force constants and sums", "known_error": "In our tests of r²SCAN on insulators without moments, the highest optical frequency at Γ, without any longitudinal shift, was typically 1.3% from the measured one (91 crystals) and the entropy at 298 K 1.2% (62), with nine in ten within about 6 and 4%, but one soft polar mode was 30% too low."}, "notes": ["The force constants are from frozen waves at 5 distinct wavevectors, on a superlattice that is at least 9 Å across.", "The LO–TO splitting is from Born charges and ε∞ found by perturbation theory with r²SCAN.", "On a superlattice under 10 Å across the displacements may be off by 5% or more, since it has few of the long waves on which they rest.", "The sums over the modes are given whether or not the crystal survives to each temperature, and leave out anharmonicity and thermal expansion.", "An instability between the calculated wavevectors could be missed, as could a weak one to a uniform strain.", "The Debye temperature is that of a Debye spectrum with the same mean frequency, and can lie far from the usual one, which rests on the sound waves.", "The dispersion's lines are in the reciprocal axes of the conventional cell, and run from Γ up to the wave that doubles the primitive cell. A point with * is interpolated, which is least sure for the lowest branches, and can make a real mode imaginary. At ζ = 0 the longitudinal modes have their shift for that direction. On a superlattice under 10 Å across, a low mode with * can be off by half or more, as one was in our test of HfVGe.", "Wavevectors q are in the reciprocal axes of the conventional cell."], "caution": "The crystal's structure or ground state is in some doubt; see the notes after the results.", "structure": {"cell": {"a": 4.717, "b": 7.209, "c": 15.751}, "sites": [["Li", "8l", 0, 0.3051, 0.3216], ["Ba", "2a", 0, 0, 0], ["Ba", "4j", 0.5, 0, 0.3689], ["As", "4h", 0, 0.1724, 0.5], ["As", "4i", 0, 0, 0.2127]], "relaxed_in": "r²SCAN", "starting_structure": "a measured one from the Crystallography Open Database"}, "values": {"has_imaginary_modes": false, "highest_frequency_cm-1": 393, "optical_frequencies_at_gamma_cm-1": [61, 64, 70, 84, 85, 92, 98, 102, 108, 112, 117, 118, 121, 123, 123, 130, 132, 215, 230, 240, 251, 254, 270, 272, 279, 282, 283, 293, 364, 387], "frequencies_at_zone_boundary_cm-1": {"q = (0, 0, 1)": [31, 44, 49, 54, 62, 67, 70, 78, 89, 96, 108, 112, 117, 117, 120, 120, 123, 125, 138, 142, 215, 229, 240, 249, 273, 274, 279, 281, 284, 286, 286, 363, 393], "q = (1/2, 0, 1/2)": [47, 59, 68, 70, 81, 84, 86, 87, 101, 104, 109, 110, 113, 118, 125, 127, 128, 138, 139, 141, 219, 221, 238, 254, 266, 269, 270, 276, 283, 308, 316, 359, 362], "q = (0, 1/2, 1/2)": [50, 50, 53, 61, 69, 70, 78, 88, 97, 99, 105, 109, 110, 111, 111, 118, 126, 126, 135, 138, 237, 239, 242, 260, 260, 261, 262, 277, 278, 282, 300, 377, 378], "q = (1/2, 1/2, 0)": [57, 58, 61, 71, 76, 80, 82, 86, 99, 99, 100, 111, 117, 117, 124, 125, 132, 135, 141, 143, 223, 225, 239, 253, 253, 276, 276, 282, 292, 315, 315, 350, 353]}, "dispersion_cm-1": {"(ζ, 0, 0)": {"ζ = 0": [0, 0, 0, 61, 67, 70, 84, 85, 92, 98, 103, 108, 112, 117, 118, 121, 123, 130, 132, 156, 215, 230, 240, 251, 254, 270, 279, 282, 283, 293, 302, 364, 387], "ζ = 1/2*": [47, 59, 66, 76, 77, 83, 87, 87, 102, 103, 109, 110, 113, 118, 125, 127, 128, 138, 138, 142, 220, 221, 238, 255, 264, 268, 270, 277, 282, 312, 313, 358, 362], "ζ = 1": [31, 44, 49, 54, 62, 67, 70, 78, 89, 96, 108, 112, 117, 117, 120, 120, 123, 125, 138, 142, 215, 229, 240, 249, 273, 274, 279, 281, 284, 286, 286, 363, 393]}, "(0, ζ, 0)": {"ζ = 0": [0, 0, 0, 61, 64, 84, 85, 85, 94, 98, 102, 108, 112, 117, 118, 123, 123, 130, 132, 137, 225, 230, 240, 251, 254, 270, 272, 279, 282, 283, 310, 364, 387], "ζ = 1/2*": [42, 52, 55, 61, 65, 78, 78, 89, 97, 99, 103, 107, 108, 111, 114, 119, 125, 126, 136, 137, 236, 239, 243, 260, 261, 261, 262, 277, 278, 282, 299, 377, 378], "ζ = 1": [31, 44, 49, 54, 62, 67, 70, 78, 89, 96, 108, 112, 117, 117, 120, 120, 123, 125, 138, 142, 215, 229, 240, 249, 273, 274, 279, 281, 284, 286, 286, 363, 393]}, "(0, 0, ζ)": {"ζ = 0": [0, 0, 0, 61, 64, 70, 84, 85, 92, 98, 102, 108, 117, 118, 121, 123, 123, 128, 132, 150, 215, 230, 240, 251, 270, 272, 279, 280, 282, 283, 293, 364, 387], "ζ = 1/2*": [20, 27, 40, 56, 64, 70, 73, 76, 94, 101, 107, 108, 117, 117, 120, 121, 125, 126, 132, 148, 215, 230, 240, 250, 272, 273, 279, 281, 282, 284, 292, 363, 390], "ζ = 1": [31, 44, 49, 54, 62, 67, 70, 78, 89, 96, 108, 112, 117, 117, 120, 120, 123, 125, 138, 142, 215, 229, 240, 249, 273, 274, 279, 281, 284, 286, 286, 363, 393]}}, "density_of_states": {"bin_width_cm-1": 20, "percent_of_modes": [0, 1, 7, 9, 10, 16, 14, 2, 0, 0, 1, 7, 5, 9, 7, 4, 0, 2, 3, 1]}, "mean_frequency_cm-1": 170, "mean_frequency_by_element_cm-1": {"Li": 279, "Ba": 85, "As": 124}, "debye_temperature_of_the_mean_frequency_K": 326, "widest_gap_cm-1": 59, "branch_groups": [{"branches": 20, "range_cm-1": [0, 156], "kinetic_energy_percent": {"As": 54, "Ba": 44}}, {"branches": 11, "range_cm-1": [215, 316], "kinetic_energy_percent": {"Li": 88, "As": 10}}, {"branches": 2, "range_cm-1": [350, 393], "kinetic_energy_percent": {"Li": 99}}], "zero_point_energy_meV_per_atom": 31.6, "vibrational_free_energy_meV_per_atom": {"50 K": 31, "100 K": 26, "200 K": 5, "298 K": -26, "600 K": -165, "1000 K": -409}, "vibrational_entropy_J_per_K_mol_atoms": {"50 K": 4.6, "100 K": 13.0, "200 K": 26.2, "298 K": 35.1, "600 K": 51.9, "1000 K": 64.5}, "isochoric_heat_capacity_J_per_K_mol_atoms": {"50 K": 8.5, "100 K": 15.8, "200 K": 21.5, "298 K": 23.3, "600 K": 24.5, "1000 K": 24.8}, "isochoric_specific_heat_at_298_K_J_per_g_K": 0.346, "mean_on_site_force_constant_N_per_m": {"Li": 33, "Ba": 72, "As": 77}, "rms_displacement_along_one_axis_at_298_K_Å": {"Li": 0.145, "Ba": 0.107, "As": 0.1}, "rms_displacement_along_one_axis_at_0_K_Å": {"Li": 0.097, "Ba": 0.041, "As": 0.046}, "rms_displacement_by_axis_at_298_K_Å": {"Li": {"a": 0.146, "b": 0.134, "c": 0.155}, "Ba": {"a": 0.1, "b": 0.118, "c": 0.101}, "As": {"a": 0.097, "b": 0.101, "c": 0.103}}}, "ground_state": {"method": "r²SCAN", "program": "dft", "energy_above_hull_meV_per_atom": 0, "magnetic_order": "none"}, "notes_on_the_results": {"notes": ["The optical frequencies at Γ are without the shift of the longitudinal modes, which takes none above the highest.", "The zone's boundary is listed only where a wave doubles the cell. The softest mode there has 74% of its kinetic energy on Ba and 24% on As, and moves the atoms mostly along b. Ba moves furthest.", "The remaining notes are on the crystal's structure and ground state.", "In r²SCAN, a gap as narrow as this crystal's is often half the real one, or less."]}, "run_times": {"this_property": ["r²SCAN single point (11 atoms, 192 k-points): 23 s on 4 vCPUs (AMD EPYC).", "r²SCAN single point, 50 runs: from 15 s (11 atoms, 192 k-points) to 50 s (22 atoms, 96 k-points) on 16 vCPUs, summing to 24 min.", "r²SCAN DFPT permittivity and Born charges with their ground state (11 atoms, 135 k-points, further k-points of its own for the field's response): 62 s on 16 vCPUs (AMD EPYC).", "phonopy, phonon spectrum and thermal properties from given force constants (11 atoms): 4 s on 4 vCPUs (AMD EPYC).", "phonopy, phonon density of states from given force constants (11 atoms): 2 s on 4 vCPUs (AMD EPYC).", "phonopy, phonon dispersion from given force constants (11 atoms): 2 s on 4 vCPUs (AMD EPYC).", "Together these used 6.7 vCPU-hours."]}}